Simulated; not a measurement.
{"formula": "NbW2B4", "space_group": "Immm", "property": "Bader charges", "method": {"name": "r²SCAN, with Bader's analysis of the density", "program": "our DFT code", "known_error": "In our tests on over 100 crystals, our DFT code's and VASP's mean charges of an element differed by 0.01 e in the median, and by about 0.3 e at most, in perchlorates, where our DFT code's match a calculation with all the electrons."}, "notes": ["A Bader charge is not an oxidation state: in a salt it's usually smaller, and in an alloy it also counts how the atoms share the space.", "Our own script averages the atoms' charges, and gives any maximum of the density on a bond between two like atoms of a non-metal or metalloid to those atoms.", "Electrons between the atoms, as in an electride, count as an atom's unless the density has a maximum there.", "The values leave out spin–orbit coupling."], "structure": {"cell": {"a": 3.095, "b": 3.209, "c": 13.873}, "sites": [["Nb", "2a", 0, 0, 0], ["W", "4j", 0.5, 0, 0.186], ["B", "4i", 0, 0, 0.4339], ["B", "4j", 0.5, 0, 0.364]], "relaxed_in": "r²SCAN", "starting_structure": "a calculated one from the Alexandria database"}, "values": {"mean_charges_e": {"Nb": 1.45, "W": 0.8, "B": -0.76}, "mean_basin_volumes_Å3": {"Nb": 10.9, "W": 13.0, "B": 8.0}}, "ground_state": {"method": "r²SCAN", "program": "our DFT code", "energy_above_hull_meV_per_atom": 8, "magnetic_order": "none"}, "run_times": {"this_property": ["Our DFT code, r²SCAN single point with Bader charges (7 atoms, 1,280 k-points): 26 s on 4 vCPUs (AMD EPYC)."]}}